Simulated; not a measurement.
{"property": "hyperfine couplings of a paramagnetic defect, as ESR and ENDOR would see them", "host": "α-Al₂O₃", "formula": "Al2O3", "defect": "N on a site of O next to Si on a site of Al", "symbol": "N_O–Si_Al", "charge": 1, "spin_S": "1/2", "method": "Every coupling is calculated by DFT, and not measured, in the plane-wave PAW program VASP 6.6.1 (a patched build), with the tensors as in Szász, Hornos, Marsman and Gali (Phys. Rev. B 88, 075202). Each is under its method's name: the screened hybrid HSE06; DD-PBE0, an unscreened hybrid with a share of 1/ε∞ = 0.322 of exact exchange (with ε∞ from r²SCAN in our DFT code); the meta-GGA r²SCAN; or the GGA PBEsol. With less exact exchange a trapped carrier tends to spread further. The cell has 190 sites, on r²SCAN's lattice from our DFT code, with the Γ point alone, a cutoff of 400 eV and the PAW files Al_GW, N, O and Si_GW. The starting structure and the spin came from an earlier search over sites, shapes and spins, in r²SCAN and HSE06 in our DFT code. HSE06 relaxed it at that spin, aiming at forces under 0.05 eV/Å. Each method was then made self-consistent at that one structure and spin, from HSE06's orbitals. The contact term includes VASP's perturbative term for the core's polarisation at N and O, which VASP finds with a GGA's potential in every method. It leaves out the frozen core's polarisation at Al and Si. The calculation is scalar-relativistic, with no spin–orbit coupling, and so has no g shift and no orbital term. It has no vibrations either. Nuclear spins, moments and abundances are from EasySpin's table, after Stone (IAEA INDC(NDS)-0658 and 0650).", "lab_check": "For nuclei other than transition-metal guests' own, the method passed its check against 73 measured couplings of 45 centres: HSE06's median error in a coupling's size was 7%, with 65 within 30%. DD-PBE0's was 7%, r²SCAN's 10% and PBEsol's 19%. HSE06's median error in 16 measured quadrupole couplings' sizes was 8%, and 58 of 71 centres had the point group of their source's model. Signs weren't checked, and many of the measured values were read from abstracts or from others' tables. Another 8 measured centres have no finished calculation.", "known_error": "In tests in HSE06 on a few centres, the largest coupling of the atom with the most spin changed by up to 7% in a cell twice as large (5 centres, in SiC, AlN, Si₃N₄ and HfO₂), by up to 3% with a higher cutoff and finer grids (9 centres), and by under 1% when relaxed further (10). In the first two of those tests, weaker couplings changed by up to 11% and 6%. All of those were at the Γ point. For five more centres in smaller cells of InGaZnO₄, In₂O₃ and ZnO, three of them at a mean-value point, the higher cutoff and finer grids changed none by over 4%. In narrower gaps the spin reaches further, and the errors are larger: for Se⁺ in Si, in PBEsol, 512 sites on a mesh changed the nearest Si's coupling by about 20%, and a weaker one by over a factor of two. Each PAW file was tested on a few small radicals or free ions, against all-electron X2C in PySCF in the same functional, with the coupling's operator by our own code. Each isotope below has VASP's error in a for the worst test with s-like spin, and for the worst with pure p or d spin, whose a comes from polarisation alone, where there was such a test. Those errors are percentages of the all-electron HSE06 value, and a positive one lies on the side away from zero. With p or d spin, much of r²SCAN's and PBEsol's difference from HSE06 in a is this error in the core's treatment, so b and the atoms' spins compare the functionals more fairly. The field gradients weren't tested in that way. Quadrupole couplings of B, Zn, Ga, Ge and In may be somewhat off. Searching 61 defects again, with three times the random moves, found a lower state at 7 of their 183 stable charges (4%).", "definitions": "Couplings are for H = S·A·I, with the state's whole spin S, and include the sign of the isotope's magnetic moment. The isotropic part a is the contact term. The axial part b is half of the dipolar principal value of largest size, so an axial tensor has a + 2b along its axis and a − b across it. At g = 2, 28.0 MHz splits a line by 1 mT. Vzz is the electric field gradient's principal value of largest size, and η is |Vxx − Vyy|/|Vzz|. In the methods other than HSE06, b and Vzz are from the principal values whose axes lie nearest to HSE06's. An atom's spin is the net spin, in electrons, of all the space that is nearer to it than to any other atom, so a vacancy's is shared among its neighbours. The parts by angular momentum are those within its PAW sphere, which misses much of a diffuse orbital and can take in some of a neighbour's. Places are in Å from the defect's middle. They and the axes are in the Cartesian frame of the primitive cell below. A small v is a vacancy.", "notes": ["The quadrupole coupling of Al may be somewhat too small, through its PAW file."], "structure_in_HSE06": {"in_words": "One Si lies on a 6-fold site of Al, with 5 O at 1.77 to 1.91 Å and 1 N at 1.80 Å. One N lies on a 4-fold site of O, with 1 Si at 1.80 Å and 3 Al at 1.93 to 2.16 Å. Those two atoms are 1.80 Å apart.", "atoms_as_element_x_y_z_spin": ["Si -0.79 -0.03 0.42 0.00", "N 0.79 0.03 -0.42 0.82", "O -1.60 1.29 -0.43 0.02", "O -1.49 -1.42 -0.43 0.00", "O -2.17 -0.02 1.63 0.00", "O -0.05 -1.24 1.63 0.03", "O -0.06 1.22 1.66 0.00", "Al 1.63 -1.43 -1.38 0.00", "Al 1.62 1.40 0.82 0.00", "Al 1.70 1.39 -1.85 0.01"]}, "spin_on_all_atoms_by_element": {"HSE06": {"Al": 0.02, "N": 0.82, "O": 0.16, "Si": 0.0}, "DD-PBE0": {"Al": 0.02, "N": 0.83, "O": 0.15, "Si": 0.0}, "r²SCAN": {"Al": 0.02, "N": 0.8, "O": 0.18, "Si": -0.01}, "PBEsol": {"Al": 0.03, "N": 0.73, "O": 0.24, "Si": 0.0}}, "isotopes": {"¹⁴N": {"I": "1", "γ/2π_MHz/T": 3.078, "Q_barn": 0.02044, "natural_abundance_percent": 99.632, "tests_on_radicals": {"with s-like spin": {"all_electron_a_in_HSE06_MHz": 127, "VASP's_error_percent": {"HSE06": 2, "r²SCAN": 13, "PBEsol": 5}}, "with pure p spin": {"all_electron_a_in_HSE06_MHz": 26.2, "VASP's_error_percent": {"HSE06": 6, "r²SCAN": 67, "PBEsol": 22}}, "VASP's_error_in_b_in_HSE06_percent": 3}}, "²⁹Si": {"I": "1/2", "γ/2π_MHz/T": -8.465, "natural_abundance_percent": 4.6832, "tests_on_radicals": {"with s-like spin": {"all_electron_a_in_HSE06_MHz": -416, "VASP's_error_percent": {"HSE06": 1, "r²SCAN": -5, "PBEsol": 2}}, "with pure p spin": {"all_electron_a_in_HSE06_MHz": -145, "VASP's_error_percent": {"HSE06": 3, "r²SCAN": -15, "PBEsol": 8}}, "VASP's_error_in_b_in_HSE06_percent": -1}}, "¹⁷O": {"I": "5/2", "γ/2π_MHz/T": -5.774, "Q_barn": -0.0256, "natural_abundance_percent": 0.038, "tests_on_radicals": {"with s-like spin": {"all_electron_a_in_HSE06_MHz": -275, "VASP's_error_percent": {"HSE06": 3, "r²SCAN": 15, "PBEsol": 6}}, "with pure p spin": {"all_electron_a_in_HSE06_MHz": -58.8, "VASP's_error_percent": {"HSE06": 5, "r²SCAN": 69, "PBEsol": 19}}, "VASP's_error_in_b_in_HSE06_percent": 2}}, "²⁷Al": {"I": "5/2", "γ/2π_MHz/T": 11.103, "Q_barn": 0.1466, "natural_abundance_percent": 100.0, "tests_on_radicals": {"with s-like spin": {"all_electron_a_in_HSE06_MHz": 640, "VASP's_error_percent": {"HSE06": -1, "r²SCAN": -5, "PBEsol": 0}}, "with pure p spin": {"all_electron_a_in_HSE06_MHz": -118, "VASP's_error_percent": {"HSE06": 4, "r²SCAN": 11, "PBEsol": -4}}, "VASP's_error_in_b_in_HSE06_percent": 0}}}, "about_the_shells": "No symmetry was imposed on the runs. The approximate point group has those of the crystal's operations that keep the nearby atoms within 0.07 Å (0.2 Å in a flexible network, if its bonds match), and the main spins and their couplings within 15%, in HSE06 or on a mesh if one was run. Spins and tensors are averaged over it, since the supercell and its k-point often have less symmetry than the defect. Where they split like nuclei by more than that, the group found is too low. A shell is the nuclei of one element that lie about as far from the defect's middle and whose principal values match within about 5% of the largest, by symmetry or by chance. Its values are their mean, and its place, neighbours and axis are those of one of them. Only the defect's own atoms, those with the most spin and the most strongly coupled are given, and none that lies nearly as close to the defect's image in the next cell. The values are for one frozen structure, whose spin can be gathered on fewer atoms than ESR finds. A real centre that hops or tunnels between like distortions shows their average, and one on another of the host's sites may differ.", "approximate_point_group": "C1", "shells": [{"nucleus": "¹⁴N", "count": 1, "role": "the defect's own and the one with the most spin in HSE06", "place_Å": "0.79 0.03 -0.42", "neighbours": "1 Si at 1.80 Å and 3 Al at 1.93 to 2.16 Å", "spin_on_each_atom": {"HSE06": 0.817, "DD-PBE0": 0.831, "r²SCAN": 0.799, "PBEsol": 0.733}, "spin_in_its_sphere_in_HSE06": {"s": 0.019, "p": 0.53}, "isotropic_a_MHz": {"HSE06": 22.7, "DD-PBE0": 24.1, "r²SCAN": 46.8, "PBEsol": 17.8}, "core's_part_of_a_in_HSE06_MHz": -38.1, "axial_b_MHz": {"HSE06": 38.8, "DD-PBE0": 39.3, "r²SCAN": 38.6, "PBEsol": 34.7}, "principal_values_in_HSE06_MHz": [100, -16.2, -16.1], "axis_of_b_in_HSE06": "0.44 -0.45 0.78", "quadrupole_coupling_eQVzz/h_MHz": {"HSE06": 5.66, "DD-PBE0": 5.75, "r²SCAN": 5.53, "PBEsol": 5.05}, "η_in_HSE06": 0.4}, {"nucleus": "²⁹Si", "count": 1, "role": "the defect's own", "place_Å": "-0.79 -0.03 0.42", "from_the_nearest_atom_with_the_most_spin_Å": 1.8, "neighbours": "5 O at 1.77 to 1.91 Å and 1 N at 1.80 Å", "spin_on_each_atom": {"HSE06": -0.003, "DD-PBE0": -0.003, "r²SCAN": -0.005, "PBEsol": -0.002}, "spin_in_its_sphere_in_HSE06": {"s": -0.004, "p": -0.007, "d": 0.002}, "isotropic_a_MHz": {"HSE06": 34.2, "DD-PBE0": 35.6, "r²SCAN": 34.9, "PBEsol": 30.6}, "axial_b_MHz": {"HSE06": -0.33, "DD-PBE0": -0.3, "r²SCAN": -0.15, "PBEsol": -0.32}, "principal_values_in_HSE06_MHz": [34.9, 34.3, 33.6]}, {"nucleus": "¹⁷O", "count": 1, "place_Å": "0.01 1.44 -2.62", "from_the_nearest_atom_with_the_most_spin_Å": 2.72, "neighbours": "4 Al at 1.85 to 2.03 Å", "spin_on_each_atom": {"HSE06": 0.037, "DD-PBE0": 0.035, "r²SCAN": 0.041, "PBEsol": 0.05}, "spin_in_its_sphere_in_HSE06": {"s": 0.002, "p": 0.03}, "isotropic_a_MHz": {"HSE06": -12.0, "DD-PBE0": -12.8, "r²SCAN": -13.9, "PBEsol": -8.61}, "core's_part_of_a_in_HSE06_MHz": 5.03, "axial_b_MHz": {"HSE06": -6.51, "DD-PBE0": -6.18, "r²SCAN": -7.28, "PBEsol": -8.27}, "principal_values_in_HSE06_MHz": [-25.0, -5.47, -5.44], "axis_of_b_in_HSE06": "0.25 -0.58 0.77", "quadrupole_coupling_eQVzz/h_MHz": {"HSE06": 2.35, "DD-PBE0": 2.35, "r²SCAN": 2.24, "PBEsol": 2.21}, "η_in_HSE06": 0.6}, {"nucleus": "²⁷Al", "count": 1, "place_Å": "1.63 -1.43 -1.38", "from_the_nearest_atom_with_the_most_spin_Å": 1.93, "neighbours": "5 O at 1.86 to 1.97 Å and 1 N at 1.93 Å", "spin_on_each_atom": {"HSE06": 0.001, "DD-PBE0": 0.001, "r²SCAN": -0.001, "PBEsol": 0.001}, "spin_in_its_sphere_in_HSE06": {"s": -0.002, "p": -0.003, "d": 0.001}, "isotropic_a_MHz": {"HSE06": -20.3, "DD-PBE0": -21.0, "r²SCAN": -21.9, "PBEsol": -18.2}, "axial_b_MHz": {"HSE06": 1.32, "DD-PBE0": 1.32, "r²SCAN": 1.1, "PBEsol": 1.19}, "principal_values_in_HSE06_MHz": [-21.7, -21.6, -17.7], "axis_of_b_in_HSE06": "-0.29 0.62 0.73", "quadrupole_coupling_eQVzz/h_MHz": {"HSE06": -3.01, "DD-PBE0": -3.0, "r²SCAN": -3.05, "PBEsol": -3.19}, "η_in_HSE06": 0.65}, {"nucleus": "¹⁷O", "count": 1, "place_Å": "2.53 0.00 1.64", "from_the_nearest_atom_with_the_most_spin_Å": 2.69, "neighbours": "4 Al at 1.85 to 2.02 Å", "spin_on_each_atom": {"HSE06": 0.032, "DD-PBE0": 0.03, "r²SCAN": 0.035, "PBEsol": 0.043}, "spin_in_its_sphere_in_HSE06": {"s": 0.001, "p": 0.026}, "isotropic_a_MHz": {"HSE06": -10.3, "DD-PBE0": -11.0, "r²SCAN": -11.9, "PBEsol": -7.22}, "core's_part_of_a_in_HSE06_MHz": 4.34, "axial_b_MHz": {"HSE06": -5.68, "DD-PBE0": -5.38, "r²SCAN": -6.38, "PBEsol": -7.18}, "principal_values_in_HSE06_MHz": [-21.7, -4.65, -4.64], "axis_of_b_in_HSE06": "0.64 0.09 0.76", "quadrupole_coupling_eQVzz/h_MHz": {"HSE06": 2.41, "DD-PBE0": 2.41, "r²SCAN": 2.29, "PBEsol": 2.24}, "η_in_HSE06": 0.51}, {"nucleus": "¹⁷O", "count": 1, "place_Å": "-0.05 -1.24 1.63", "from_the_nearest_atom_with_the_most_spin_Å": 2.56, "neighbours": "1 Si at 1.86 Å and 3 Al at 1.89 to 2.01 Å", "spin_on_each_atom": {"HSE06": 0.031, "DD-PBE0": 0.029, "r²SCAN": 0.035, "PBEsol": 0.043}, "spin_in_its_sphere_in_HSE06": {"s": 0.001, "p": 0.026}, "isotropic_a_MHz": {"HSE06": -8.01, "DD-PBE0": -8.58, "r²SCAN": -9.17, "PBEsol": -5.43}, "core's_part_of_a_in_HSE06_MHz": 4.42, "axial_b_MHz": {"HSE06": -5.8, "DD-PBE0": -5.47, "r²SCAN": -6.51, "PBEsol": -7.37}, "principal_values_in_HSE06_MHz": [-19.6, -2.22, -2.19], "axis_of_b_in_HSE06": "-0.49 -0.43 0.76", "quadrupole_coupling_eQVzz/h_MHz": {"HSE06": 2.77, "DD-PBE0": 2.81, "r²SCAN": 2.64, "PBEsol": 2.45}, "η_in_HSE06": 0.82}, {"nucleus": "¹⁷O", "count": 1, "place_Å": "-1.60 1.29 -0.43", "from_the_nearest_atom_with_the_most_spin_Å": 2.7, "neighbours": "1 Si at 1.77 Å and 3 Al at 1.91 to 2.09 Å", "spin_on_each_atom": {"HSE06": 0.016, "DD-PBE0": 0.015, "r²SCAN": 0.017, "PBEsol": 0.019}, "spin_in_its_sphere_in_HSE06": {"s": 0.001, "p": 0.013}, "isotropic_a_MHz": {"HSE06": -3.87, "DD-PBE0": -4.26, "r²SCAN": -4.41, "PBEsol": -2.26}, "core's_part_of_a_in_HSE06_MHz": 2.23, "axial_b_MHz": {"HSE06": -3.12, "DD-PBE0": -3.01, "r²SCAN": -3.4, "PBEsol": -3.51}, "principal_values_in_HSE06_MHz": [-10.1, -0.77, -0.75], "axis_of_b_in_HSE06": "0.86 -0.50 -0.14", "quadrupole_coupling_eQVzz/h_MHz": {"HSE06": -3.87, "DD-PBE0": -3.89, "r²SCAN": -3.79, "PBEsol": -3.64}, "η_in_HSE06": 0.86}, {"nucleus": "²⁷Al", "count": 1, "place_Å": "1.70 1.39 -1.85", "from_the_nearest_atom_with_the_most_spin_Å": 2.16, "neighbours": "5 O at 1.82 to 1.99 Å and 1 N at 2.16 Å", "spin_on_each_atom": {"HSE06": 0.015, "DD-PBE0": 0.015, "r²SCAN": 0.013, "PBEsol": 0.014}, "spin_in_its_sphere_in_HSE06": {"p": 0.004, "d": 0.004}, "isotropic_a_MHz": {"HSE06": 1.35, "DD-PBE0": 1.43, "r²SCAN": 0.7, "PBEsol": 4.01}, "axial_b_MHz": {"HSE06": 3.56, "DD-PBE0": 3.6, "r²SCAN": 3.33, "PBEsol": 3.26}, "principal_values_in_HSE06_MHz": [8.46, -2.27, -2.15], "axis_of_b_in_HSE06": "-0.42 -0.62 0.66", "quadrupole_coupling_eQVzz/h_MHz": {"HSE06": 3.96, "DD-PBE0": 4.04, "r²SCAN": 3.7, "PBEsol": 3.57}, "η_in_HSE06": 0.47}], "agreement_between_methods": {"about": "Each is against HSE06. The overlap is 1 − Σ|s − s′|/Σ(|s| + |s′|) over all atoms, and is 1 where their spins are the same. The counts and the mean are over the shells above that have a principal value of 5 MHz or more in HSE06, and the mean is of the changes' sizes, in the principal value whose axis lies nearest to that of HSE06's largest.", "DD-PBE0": {"overlap_of_the_atoms'_spins": 0.99, "shells_with_the_same_sign_of_a": "8 of 8", "same_strongest_shell": true, "mean_change_in_the_largest_principal_value_percent": 2}, "r²SCAN": {"overlap_of_the_atoms'_spins": 0.98, "shells_with_the_same_sign_of_a": "8 of 8", "same_strongest_shell": true, "mean_change_in_the_largest_principal_value_percent": 12}, "PBEsol": {"overlap_of_the_atoms'_spins": 0.92, "shells_with_the_same_sign_of_a": "8 of 8", "same_strongest_shell": true, "mean_change_in_the_largest_principal_value_percent": 9}}, "host_crystal": {"space_group": "R-3c", "primitive_cell_Å": ["-4.7596 0.0000 0.0000", "2.3798 -4.1219 0.0000", "-2.3798 1.3740 4.3321"], "supercell_matrix": [[-2, -3, -1], [0, 2, -1], [3, 0, -1]], "nearest_image_Å": 12.7}, "run_times": ["a rough start in PBEsol or PBEsol+U, an HSE06 relaxation, and the couplings in HSE06 and then in the three other methods, in VASP (190 atoms): 4,027 s on 16 vCPUs (AMD EPYC)."]}